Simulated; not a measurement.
{"formula": "BaSr3Ti4O12", "space_group": "I4mm", "property": "dielectric response", "method": {"name": "r²SCAN perturbation theory, at 0 K", "program": "dft", "known_error": "In our tests against measurements, in r²SCAN, electronic permittivities over 5, in transition metals' compounds, were typically 16% too high (12 crystals)."}, "notes": ["The indices and the reflectance, at normal incidence, hold well below the gap and above the vibrations, and the polarisability is by Clausius and Mossotti's relation. A single permittivity is a mean over directions, and the single index and the reflectance follow from the mean electronic permittivity. The principal indices are listed lowest first, and the birefringence is their spread.", "Tensors have x along a and y in the plane of a and b, and a Born tensor is that of the atom at its site's listed position, with a row for each direction of the field. An element's sites are numbered in the structure's order.", "The listed frequencies are harmonic, at Γ and transverse, with each degenerate set given once, and a negative one is imaginary. Stability away from Γ wasn't calculated.", "The remaining notes are on the crystal's structure and ground state.", "The gap in r²SCAN is typically 20 to 30% too narrow, by our tests."], "values": {"static_permittivity": null, "electronic_permittivity": 5.52, "ionic_permittivity": null, "refractive_index": 2.35, "principal_refractive_indices": [2.301, 2.373, 2.373], "birefringence": 0.072, "reflectance_below_the_gap": 0.162, "electronic_polarisability_Å3_per_formula_unit": 35.0, "static_permittivity_tensor": null, "electronic_permittivity_tensor": [[5.63, 0, 0], [0, 5.63, 0], [0, 0, 5.3]], "born_charges_e": [{"site": "Ba", "mean": 2.71, "tensor": [[2.69, 0, 0], [0, 2.69, 0], [0, 0, 2.76]]}, {"site": "Sr1", "mean": 2.54, "tensor": [[2.52, 0, 0], [0, 2.52, 0], [0, 0, 2.57]]}, {"site": "Sr2", "mean": 2.54, "tensor": [[2.54, 0, 0], [0, 2.52, 0], [0, 0, 2.56]]}, {"site": "Ti", "mean": 6.77, "tensor": [[7.0, 0, -0.01], [0, 7.0, -0.01], [0, 0, 6.31]]}, {"site": "O1", "mean": -3.0, "tensor": [[-1.95, -0.07, 0.01], [-0.07, -1.95, 0.01], [0, 0, -5.08]]}, {"site": "O2", "mean": -3.17, "tensor": [[-2.03, 0, -0.07], [0, -5.56, 0], [-0.07, 0, -1.93]]}, {"site": "O3", "mean": -3.18, "tensor": [[-2.01, 0, 0.07], [0, -5.62, 0], [0.07, 0, -1.91]]}], "infrared_active_frequencies_cm-1": [-67, 103, 106, 108, 112, 119, 143, 150, 162, 250, 259, 263, 272, 283, 328, 349, 405, 465, 471, 471, 479, 517, 544, 560, 792], "permittivity_that_each_adds": null, "other_optical_frequencies_cm-1": [56, 79, 106, 110, 140, 204, 262, 290, 324, 346, 414, 436, 466, 472, 480, 481, 783], "highest_polar_longitudinal_frequency_cm-1": 792}, "structure": {"cell": {"a": 7.844, "c": 7.927}, "sites": [["Ba", "2a", 0, 0, 0.0004], ["Sr", "2a", 0, 0, 0.4955], ["Sr", "4b", 0, 0.5, 0.4962], ["Ti", "8c", 0.2497, 0.2497, 0.744], ["O", "8c", 0.2472, 0.2472, 0.5089], ["O", "8d", 0.2512, 0, 0.2589], ["O", "8d", 0.2527, 0, 0.7565]], "relaxed_in": "r²SCAN", "starting_structure": "an ordered model of a disordered alloy, made by putting other elements into a structure from the Materials Project or the Crystallography Open Database and relaxing it with the learned potential PET-OMat"}, "ground_state": {"method": "r²SCAN", "program": "dft", "energy_above_hull_meV_per_atom": 5, "magnetic_order": "none"}, "notes_on_the_results": {"notes": ["The static permittivity is too unsure to count as a result. A vibration at Γ is imaginary, at 67i cm⁻¹, so in r²SCAN the crystal would distort, unless zero-point motion or heat holds it. The ions' response holds only at a minimum. Moving the atoms along the vibration at 67i cm⁻¹ would lower the space group to Cm, or further, depending on how its components are combined. From the electrons and the real vibrations alone, the static permittivity would be 10.8 in the plane of a and b and 53.6 along c, with a mean of 25.1.", "The lowest optical vibration's kinetic energy is 62% O and 33% Ti, and the highest one's 97% O.", "By site, the lowest vibration's kinetic energy is 33% Ti, 24% O2, 23% O3 and 16% O1."]}, "run_times": {"this_property": ["r²SCAN DFPT Γ-point phonons, permittivity and Born charges with their ground state (20 atoms, 4×4×4 k-mesh, 4×4×4 k-mesh for the density and further k-points of its own for the field's response): 5 s on one H100 GPU."]}}